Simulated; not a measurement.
{"title": "Selective deposition: binding and first reactions of MoOCl₄ [tetrachlorooxomolybdenum] on α-cristobalite SiO₂(101) with 4.9 NH₂ per nm²", "notation": "A star marks what is bound to the surface.", "series": [{"series": "Selective deposition: MoOCl₄ [tetrachlorooxomolybdenum] on each surface", "what_changes": "the surface"}, {"series": "Selective deposition: each precursor on α-cristobalite SiO₂(101) with 4.9 NH₂ per nm²", "what_changes": "the precursor"}], "method": {"slab": "The slab was cut from the bulk crystal, with two sheets of tetrahedra. Its lowest layers are held at the bulk's places, and their cut bonds are capped with H. Its top was annealed with the learned potential PET-MAD-S 1.6, and r²SCAN+rVV10 then chose among several forms. For this record DFT relaxed all but the 40 held atoms of the slab's 120 (Si₃₂N₈H₂₄O₅₆), in a periodic cell of 12.86 by 12.86 Å at 99° (1.63 nm²) that is 27.5 Å high.", "dft": "Plane-wave PAW DFT, with a cutoff of 540 eV (around which the plane waves fade out), the Γ point alone, Gaussian smearing of 0.01 eV and a dipole correction. Each gas is one molecule in a box, at the same cutoff. Structures were converged on r²SCAN+rVV10's own forces, to 0.03 eV/Å unless a doubt says otherwise, by our optimiser, in which a learned potential only chooses the next point. Each energy is then a single point with a search for lower electronic states, magnetic ones included. The values in HSE06-D3(BJ), optB88-vdW, rev-vdW-DF2 and ωB97M-V are such single points on r²SCAN+rVV10's structures, and not those methods' own minima or saddles. ωB97M-V was run only where r²SCAN+rVV10 gives the slab a gap of over 1.2 eV in all the states concerned.", "search_for_poses": "Poses of the whole molecule were proposed by the learned potential PET-MAD-S 1.6.0 and another learned potential, from 208 starts and by brief heating. DFT relaxed 6 of the lowest. The bound state is the lowest that stayed whole, of those and of the reactions' own starts, and a lower one may exist.", "search_for_reactions": "The sorts of reaction were chosen by rule, from the molecule's groups and the face's sites. Each was searched with the potential PET-MAD (PET-MAD-S 1.6, learned from r²SCAN without spin), with D3(BJ) added, from many docked starts at a few sites of each kind and from the lowest poses, by climbing from half-made bonds and by driving them. A second search with a learned potential proposed further paths. DFT followed the likeliest paths of the likeliest sorts, going by their tops and by how firmly their products are held. A product is its own path's, and a lower one may lie at another site. A saddle has a negative curvature in DFT, and was followed down on both sides. No barrier was searched for between the gas, the bound state and a path's own start. A lower path, or another reaction altogether, may exist.", "warnings": "The optimiser's points go through the program's interface for dynamics, which can warn of a trajectory's energy whenever the search jumps to an unrelated structure. A real change of electronic state at a given structure shows against its single point, and is then listed as a doubt.", "states": "All of these are r²SCAN+rVV10's, unless a key names another method. An atom's number is its place in the cell, and a bonded neighbour is any atom within about 1.3 times the sum of the covalent radii, which at a saddle can be a mere contact. Energies count from the surface before the step, with any arriving gas far away. An imaginary wavenumber is from DFT's curvature along a direction that the optimiser's model gave, so its size is a lower limit. A slab's gap and edges are those of the whole thin slab at its k-points, surface states and underside included, so they aren't the material's own. Where a molecule has no bound empty level, its LUMO is a state of its box. The dipole is the whole cell's, and is positive where its positive end is on top. Lists of vibrations hold the other atoms still, and so can give a smaller imaginary one. Positions are those of the molecule and the atoms that hold it, with the vacuum along +z."}, "known_errors": ["This method's transition states missed our check against measurements: r²SCAN+rVV10 put 18 of 19, mostly of small molecules on silicon and metals, lower against the gas than experiments do, and was off by 0.38 eV on average (76% of their mean size, or 3.7 decades in a rate at 250 °C), and rev-vdW-DF2 by 0.30 eV (59%). A second check judged r²SCAN+rVV10's mean errors by pass marks that we fixed beforehand. Its measurements are mostly of small molecules, and its desorptions mostly of weakly bound ones, near 200 K. The 55 free-energy barriers to desorption from metals were 22% off, mostly too high, which passes, but is no better than guessing one value for all (rev-vdW-DF2 was 30% off, mostly too low, and misses). Without Au and Ag r²SCAN+rVV10's error is 32%, which would miss. The 31 on bare oxides and graphite were 18% off, which passes (rev-vdW-DF2 was 29% off, and misses). The 20 prefactors of desorption were 1.5 decades off, mostly too high, which only just passes, but is no better than guessing one value for all. The 16 free-energy barriers to a first reaction on metals were 26% off, mostly too low, which misses (rev-vdW-DF2 was 26% off, mostly too low, and misses). The 14 free-energy barriers to a layer's decomposition on metals were 51% off, mostly too high, which misses, and is no better than guessing one value for all (rev-vdW-DF2 was 50% off, and misses). The worst was four times too high, in a perfect layer that left its fragments no free site, and 3 more layers gave no value. The 10 chances that a precursor reacts at a collision were 4.2 decades off, too high in 8, which misses, and is no better than guessing one value for all (rev-vdW-DF2 was 4.0 decades off, too high in 8, and misses). About half of those references are our estimates from the dose that saturates a face, whereas the calculation is for its best site. The 12 chances that H₂ or CH₄ reacts at a collision with a metal were 1.6 decades off, too high in 12, which passes (rev-vdW-DF2 was 1.0 decades off, too high in 10, and passes). The 43 full layers' densities were 27% off, which misses. On metals the outcome was right for 42 of 43 molecules that react on heating, and 18 of 27 that leave whole, which misses. Another 5 of its slowest cases hadn't ended. No rate was checked for a precursor of Mo, Ru or Hf, on a native oxide, or for any precursor on a layer.", "In r²SCAN+rVV10, 39 bound states moved by 0.02 eV on average (1% of the binding), and by 0.2 eV at most. The tops of 34 fastest reactions moved by 0.11 eV (11% of the barrier): four were lower by 0.1 to 0.5 eV, and three were higher, the worst by 0.8 and 1.2 eV. Once a slower reaction's top fell by 0.5 eV, which made it the fastest. Both searches share their potentials and their rules for sites, so they can miss the same path.", "Outside the rates, energies are electronic ones, extrapolated to no smearing, with no zero-point, thermal or entropy terms and no spin–orbit coupling. They hold for this slab and coverage, and the slab's size wasn't varied for this case.", "The face is one ideal slab, without steps, defects or impurities other than any that its description names, and it carries one such molecule in each cell.", "These are calculated steps on ideal slabs, and no forecast of whether or where a film grows, even where the methods agree. A rule that we built on such steps called 22 of 50 published cases of selective deposition rightly (44%), where always saying “no selectivity” gets 25.", "The aminated cristobalite slab isn't in its lowest form. The values here count from the slab as it was prepared, unless they say otherwise. We didn't test whether a state has taken a lower form."], "doubts": ["Some of these results are doubtful; see the notes after them."], "binding": {"value": {"quantity": "adsorption energy, which is negative where it binds. With its sign turned it's the barrier to desorption, if none lies in the way of adsorption", "eV": {"r²SCAN+rVV10": -1.28, "HSE06-D3(BJ)": -1.37, "optB88-vdW": -1.32, "rev-vdW-DF2": -1.08}, "agreement": "The slab's 4 methods with dispersion agree on the sign, and span 0.29 eV, or 23% of r²SCAN+rVV10's value."}, "relaxed_poses_above_the_lowest_in_r²SCAN+rVV10_eV": "0.00, 0.01, 0.14, 0.74, 0.76, 0.82. These are the relaxations' own energies, before any search for a lower magnetic state.", "held_by": "1 bond between its Mo and the face's N", "shortest_distances_Å": {"its Mo to the face's N": 2.46}, "states": {"the surface alone": {"bonded_neighbours_Å": {"N99": "H107 1.01, H103 1.02, Si75 1.71", "H107": "N99 1.01"}, "bader_charges_e": {"N99": -1.59, "H107": 0.38}, "gap_eV": {"r²SCAN+rVV10": 5.43, "HSE06-D3(BJ)": 6.09}, "band_edges_from_the_vacuum_eV": {"r²SCAN+rVV10": {"highest_filled": -5.94, "lowest_empty": -0.5}, "HSE06-D3(BJ)": {"highest_filled": -6.7, "lowest_empty": -0.61}}, "dipole_e_Å": 1.29}, "the free molecule": {"bonded_neighbours_Å": {"Mo121": "O122 1.65, Cl126 2.29, Cl123 2.29, Cl125 2.29, Cl124 2.29"}, "bader_charges_e": {"Mo121": 2.39}, "homo_lumo_gap_eV": {"r²SCAN+rVV10": 1.66, "HSE06-D3(BJ)": 2.49}}, "the bound molecule": {"bonded_neighbours_Å": {"N99": "H103 1.03, H107 1.03, Si75 1.76, Mo121 2.46", "H107": "N99 1.03", "Mo121": "O122 1.66, Cl125 2.29, Cl126 2.31, Cl123 2.32, Cl124 2.35, N99 2.46"}, "bader_charges_e": {"N99": -1.59, "H107": 0.42, "Mo121": 2.44, "sum over the atoms from the gas": -0.13}, "gap_eV": {"r²SCAN+rVV10": 0.88, "HSE06-D3(BJ)": 1.83}, "dipole_e_Å": 0.5}}, "vibrations": {"method": "r²SCAN+rVV10, harmonic, with imaginary wavenumbers written as negative", "moving_atoms": "H2Cl4MoNO", "zero_point_energy_less_the_reactants_eV": 0.05, "wavenumbers_per_cm": [3365, 3307, 1586, 1078, 1058, 1021, 656, 618, 388, 382, 367, 346, 296, 281, 243, 231, 200, 185, 147, 140, 114, 77, 70, 64, 46, 32, 28]}, "positions_Å": "Si75 6.69 16.90 12.37; N99 6.92 17.53 13.99; H103 6.66 18.53 14.04; H107 7.93 17.52 14.16; Mo121 6.10 16.69 16.15; O122 5.64 16.26 17.69; Cl123 7.97 15.34 15.95; Cl124 7.51 18.45 16.81; Cl125 4.91 15.14 14.96; Cl126 4.44 18.25 15.72"}, "reactions": [{"sort": "exchange of its Cl with the face's N–H", "equation": "N–H* + MoOCl₄ → N–MoOCl₃* + HCl", "reacting_bonds": {"where_the_path's_search_began": "at an NH₂ bonded to one Si, with the proton brought to an NH₂ bonded to one Si", "bonds_to_form": ["Mo121–N112"], "bonds_to_break": ["N112–H120", "Mo121–Cl123"], "pairs_that_the_search_drew_together": ["H120–Cl123", "H120–N99"]}, "outcome": "Two saddles were found on the path.", "values": [{"quantity": "barrier, from the bound molecule to the highest saddle", "eV": {"r²SCAN+rVV10": 0.77, "HSE06-D3(BJ)": 0.74, "optB88-vdW": 0.76, "rev-vdW-DF2": 0.7}, "agreement": "The slab's 4 methods with dispersion span 0.07 eV, or 9% of r²SCAN+rVV10's value."}, {"quantity": "energy of the highest saddle, from the reactants apart", "eV": {"r²SCAN+rVV10": -0.5, "HSE06-D3(BJ)": -0.63, "optB88-vdW": -0.57, "rev-vdW-DF2": -0.38}, "agreement": "The slab's 4 methods with dispersion agree on the sign, and span 0.25 eV, or 50% of r²SCAN+rVV10's value."}, {"quantity": "reaction energy with all the products on the surface, from the reactants apart", "eV": {"r²SCAN+rVV10": -1.34, "HSE06-D3(BJ)": -1.58, "optB88-vdW": -1.36, "rev-vdW-DF2": -1.15}, "agreement": "The slab's 4 methods with dispersion agree on the sign, and span 0.43 eV, or 32% of r²SCAN+rVV10's value."}, {"quantity": "reaction energy with the by-product in the gas, from the reactants apart", "eV": {"r²SCAN+rVV10": -0.35, "HSE06-D3(BJ)": -0.55, "optB88-vdW": -0.42, "rev-vdW-DF2": -0.23}, "agreement": "The slab's 4 methods with dispersion agree on the sign, and span 0.32 eV, or 91% of r²SCAN+rVV10's value."}, {"quantity": "desorption energy of the by-product, which includes the surface's relaxation afterwards, with no barrier searched for", "eV": {"r²SCAN+rVV10": 0.98, "HSE06-D3(BJ)": 1.03, "optB88-vdW": 0.94, "rev-vdW-DF2": 0.92}, "agreement": "The slab's 4 methods with dispersion agree on the sign, and span 0.11 eV, or 11% of r²SCAN+rVV10's value."}], "notes": ["Where two minima follow each other on the path, the saddle between them wasn't located. They can differ in conformation or in bonding."], "states": [{"state": "the path's start", "is": "a minimum", "energy_eV": -1.27, "lengths_Å": {"Mo121–N112": 2.43, "N112–H120": 1.03, "Mo121–Cl123": 2.32, "H120–Cl123": 2.74, "H120–N99": 2.23}, "bonded_neighbours_Å": {"N99": "H107 1.01, H103 1.02, Si75 1.71", "N112": "H116 1.03, H120 1.03, Si84 1.75, Mo121 2.43", "H120": "N112 1.03", "Mo121": "O122 1.66, Cl125 2.32, Cl126 2.32, Cl123 2.32, Cl124 2.33, N112 2.43", "Cl123": "Mo121 2.32"}, "bader_charges_e": {"N99": -1.59, "N112": -1.6, "H120": 0.43, "Mo121": 2.46, "Cl123": -0.48, "sum over the atoms from the gas": -0.12}, "gap_eV": {"r²SCAN+rVV10": 0.89, "HSE06-D3(BJ)": 1.87}, "dipole_e_Å": 0.44}, {"state": "saddle 1", "is": "a saddle", "energy_eV": -0.56, "lengths_Å": {"Mo121–N112": 2.22, "N112–H120": 1.52, "Mo121–Cl123": 2.35, "H120–Cl123": 2.96, "H120–N99": 1.19}, "angles_deg": {"H120–N112–Mo121": 109, "Cl123–Mo121–N112": 93}, "imaginary_wavenumber_per_cm": 425, "bonded_neighbours_Å": {"N99": "H107 1.02, H103 1.04, H120 1.19, Si75 1.80", "N112": "H116 1.03, Si84 1.72, Mo121 2.22", "H120": "N99 1.19", "Mo121": "O122 1.67, N112 2.22, Cl124 2.33, Cl125 2.35, Cl123 2.35, Cl126 2.38", "Cl123": "Mo121 2.35"}, "bader_charges_e": {"N99": -1.48, "N112": -1.72, "H120": 0.51, "Mo121": 2.47, "Cl123": -0.54}, "gap_eV": {"r²SCAN+rVV10": 1.34, "HSE06-D3(BJ)": 2.21}, "dipole_e_Å": 0.04}, {"state": "intermediate 1", "is": "a minimum", "energy_eV": -0.59, "lengths_Å": {"Mo121–N112": 2.12, "N112–H120": 1.88, "Mo121–Cl123": 2.37, "H120–Cl123": 2.9, "H120–N99": 1.07}}, {"state": "intermediate 2", "is": "a minimum", "energy_eV": -0.54, "lengths_Å": {"Mo121–N112": 1.98, "N112–H120": 2.85, "Mo121–Cl123": 2.62, "H120–Cl123": 2.08, "H120–N99": 1.06}}, {"state": "saddle 2", "is": "a saddle", "energy_eV": -0.5, "lengths_Å": {"Mo121–N112": 1.95, "N112–H120": 2.99, "Mo121–Cl123": 3.0, "H120–Cl123": 1.96, "H120–N99": 1.08}, "angles_deg": {"H120–N112–Mo121": 95, "Cl123–Mo121–N112": 69}, "imaginary_wavenumber_per_cm": 71, "bonded_neighbours_Å": {"N99": "H107 1.02, H103 1.04, H120 1.08, Si75 1.83", "N112": "H116 1.02, Si84 1.71, Mo121 1.95", "H120": "N99 1.08", "Mo121": "O122 1.66, N112 1.95, Cl126 2.31, Cl124 2.32, Cl125 2.44", "Cl123": "none"}, "bader_charges_e": {"N99": -1.44, "N112": -1.61, "H120": 0.51, "Mo121": 2.42, "Cl123": -0.66}, "gap_eV": {"r²SCAN+rVV10": 1.67, "HSE06-D3(BJ)": 2.55}, "dipole_e_Å": -0.24}, {"state": "the path's end", "is": "a minimum", "energy_eV": -1.34, "lengths_Å": {"Mo121–N112": 1.89, "N112–H120": 3.38, "Mo121–Cl123": 4.26, "H120–Cl123": 1.86, "H120–N99": 1.09}, "bonded_neighbours_Å": {"N99": "H107 1.02, H103 1.04, H120 1.09, Si75 1.82", "N112": "H116 1.07, Si84 1.73, Mo121 1.89", "H120": "N99 1.09", "Mo121": "O122 1.65, N112 1.89, Cl124 2.35, Cl125 2.36, Cl126 2.38", "Cl123": "none"}, "bader_charges_e": {"N99": -1.45, "N112": -1.53, "H120": 0.51, "Mo121": 2.44, "Cl123": -0.71}, "gap_eV": {"r²SCAN+rVV10": 1.61, "HSE06-D3(BJ)": 2.61}, "dipole_e_Å": -0.24}, {"state": "the surface after the step", "is": "a minimum", "lengths_Å": {"Mo121–N112": 1.91}, "bonded_neighbours_Å": {"N99": "H107 1.01, H103 1.02, Si75 1.71", "N112": "H116 1.02, Si84 1.74, Mo121 1.91", "Mo121": "O122 1.65, N112 1.91, Cl124 2.34, Cl125 2.35, Cl126 2.36"}, "bader_charges_e": {"N99": -1.59, "N112": -1.49, "Mo121": 2.45}, "gap_eV": {"r²SCAN+rVV10": 1.54, "HSE06-D3(BJ)": 2.56}, "band_edges_from_the_vacuum_eV": {"r²SCAN+rVV10": {"highest_filled": -6.54, "lowest_empty": -4.99}, "HSE06-D3(BJ)": {"highest_filled": -7.29, "lowest_empty": -4.73}}, "dipole_e_Å": 0.46}, {"state": "the leaving gas", "is": "a molecule of HCl", "lengths_Å": {"H120–Cl123": 1.28}, "bonded_neighbours_Å": {"H120": "Cl123 1.28", "Cl123": "H120 1.28"}, "bader_charges_e": {"H120": 0.29, "Cl123": -0.29}, "homo_lumo_gap_eV": {"r²SCAN+rVV10": 7.77, "HSE06-D3(BJ)": 8.29}}], "vibrations_at_its_top": {"method": "r²SCAN+rVV10, harmonic, with imaginary wavenumbers written as negative", "moving_atoms": "H4Cl4MoN2O", "zero_point_energy_less_the_reactants_eV": 0.03, "wavenumbers_per_cm": [3474, 3362, 3111, 2496, 1627, 1583, 1468, 1122, 1022, 964, 876, 840, 565, 553, 507, 383, 358, 343, 313, 296, 272, 250, 232, 225, 208, 194, 159, 141, 122, 89, 83, 61, 55, 33, 25, -73]}, "positions_Å": {"saddle 2": "Si75 8.68 4.24 12.29; Si84 12.58 5.87 12.78; N99 8.70 4.96 13.96; H103 8.82 5.99 13.98; H107 7.81 4.79 14.43; N112 12.34 5.09 14.28; H116 11.95 4.14 14.22; H120 9.43 4.51 14.61; Mo121 12.61 5.59 16.15; O122 11.47 5.81 17.34; Cl123 10.48 3.49 15.91; Cl124 13.76 3.67 16.77; Cl125 12.06 7.80 15.29; Cl126 14.56 6.68 16.72", "the surface after the step": "Si75 8.76 4.25 12.40; Si84 12.58 5.97 12.71; N99 9.03 4.90 13.95; H103 8.83 5.89 14.08; H107 8.69 4.39 14.75; N112 12.44 5.55 14.40; H116 11.60 5.07 14.72; Mo121 13.53 6.61 15.56; O122 13.01 6.17 17.06; Cl124 15.41 5.25 15.34; Cl125 12.11 8.45 15.22; Cl126 15.15 8.32 15.77"}, "notes_on_the_results": {"doubts": ["At its path's end the HCl has given its proton to another atom, so its desorption energy includes its forming again."]}}, {"sort": "addition of the face's N–H to its oxo ligand", "equation": "N–H* + MoOCl₄ → N–MoCl₄(OH)*", "reacting_bonds": {"where_the_path's_search_began": "at an NH₂ bonded to one Si, with the proton of a neighbour, an NH₂ bonded to one Si", "bonds_to_form": ["H107–O122", "Mo121–N112"], "bonds_to_break": ["N99–H107"], "pairs_that_the_search_drew_together": ["H116–N99"], "bonds_free_to_break_or_stay": ["N112–H116"]}, "outcome": "One saddle was found on the path. DFT relaxed another start to a lower form of the product than the path's end, and that gives the reaction energy. No way to it was joined.", "doubts": ["Some of these results are doubtful; see the notes after them."], "values": [{"quantity": "barrier, from the bound molecule to the highest saddle", "eV": {"r²SCAN+rVV10": 1.51, "HSE06-D3(BJ)": 1.59, "optB88-vdW": 1.44, "rev-vdW-DF2": 1.4}, "agreement": "The slab's 4 methods with dispersion span 0.19 eV, or 13% of r²SCAN+rVV10's value."}, {"quantity": "energy of the highest saddle, from the reactants apart", "eV": {"r²SCAN+rVV10": 0.23, "HSE06-D3(BJ)": 0.23, "optB88-vdW": 0.12, "rev-vdW-DF2": 0.31, "ωB97M-V": 0.5}, "agreement": "The slab's 5 methods with dispersion agree on the sign, and span 0.38 eV, or 165% of r²SCAN+rVV10's value."}, {"quantity": "reaction energy with all the products on the surface, from the reactants apart", "eV": {"r²SCAN+rVV10": -0.46, "HSE06-D3(BJ)": -0.66, "optB88-vdW": -0.48, "rev-vdW-DF2": -0.33, "ωB97M-V": -0.45}, "agreement": "The slab's 5 methods with dispersion agree on the sign, and span 0.33 eV, or 72% of r²SCAN+rVV10's value."}], "states": [{"state": "the saddle", "is": "a saddle", "energy_eV": 0.23, "lengths_Å": {"H107–O122": 0.97, "Mo121–N112": 1.93, "N99–H107": 2.68, "H116–N99": 2.2, "N112–H116": 1.04}, "angles_deg": {"N99–H107–O122": 117, "H116–N112–Mo121": 113}, "imaginary_wavenumber_per_cm": 156, "bonded_neighbours_Å": {"N99": "H103 1.01, H120 1.02, Si75 1.73", "H107": "O122 0.97", "N112": "H116 1.04, Si84 1.75, Mo121 1.93", "H116": "N112 1.04", "Mo121": "O122 1.86, N112 1.93, Cl126 2.30, Cl123 2.32, Cl124 2.36, Cl125 2.39", "O122": "H107 0.97, Mo121 1.86"}, "bader_charges_e": {"N99": -1.56, "H107": 0.62, "N112": -1.46, "H116": 0.44, "Mo121": 2.45, "O122": -1.0, "sum over the atoms from the gas": -0.49}, "gap_eV": {"r²SCAN+rVV10": 1.36, "HSE06-D3(BJ)": 2.3}, "dipole_e_Å": 0.23, "other_bonds_since_the_reactants": "N99–H120 formed, and N112–H120 parted"}, {"state": "the products together on the surface", "bonded_neighbours_Å": {"N99": "H103 1.02, H120 1.05, H116 1.07, Si75 1.83", "H107": "O122 0.97", "N112": "Si84 1.72, Mo121 1.73", "H116": "N99 1.07", "Mo121": "N112 1.73, O122 1.97, Cl126 2.33, Cl125 2.35, Cl124 2.43, Cl123 2.44", "O122": "H107 0.97, Mo121 1.97"}, "bader_charges_e": {"N99": -1.45, "H107": 0.6, "N112": -1.35, "H116": 0.54, "Mo121": 2.44, "O122": -1.12}, "gap_eV": {"r²SCAN+rVV10": 1.69, "HSE06-D3(BJ)": 2.59}, "dipole_e_Å": -0.64}], "notes_on_the_results": {"doubts": ["By the path's start, N112–H120 parted too. The energies include that.", "At the saddle none of the step's own bonds is clearly forming or breaking: each is either well beyond a bond's length or little changed by the unstable mode, in which H107 moves most. So it's either a very loose saddle or that of another motion on the way, such as a group's turning. Values that rest on it are this path's, and a better path may lie lower."]}}], "rates": {"about": "Rates are by transition-state theory, from each named method's energies on r²SCAN+rVV10's structures, with a value for each temperature. The spread is the range of the methods' logarithms. rev-vdW-DF2 and optB88-vdW are close kin, so their agreement shows little. Gases are ideal, with their translation, rigid rotation, symmetry number and spin. Calculated vibrations are r²SCAN+rVV10's harmonic ones, of the whole molecule and of the surface's light atoms that it engages. A small imaginary one counts as real, and any under 50 cm⁻¹ is raised to that. Estimated vibrations come from a rule of ours, which turns a gas's rigid motions into soft vibrations and is fitted to calculated ones, so their prefactors are only typical ones. On 919 calculated states, most of them outside that fit, it misses the free energy's thermal part by 12% on average (about 13-fold in a rate at 280 °C), and by far more with bulky ligands, so it's shifted to match a like calculated state where there is one. Every site is taken to cover 0.2 nm², to match the calculated one, to ignore its neighbours and to trap each molecule that strikes it while it's empty. Desorption follows from that by detailed balance. “At once” marks a constant over kT/h, about 10¹³ s⁻¹, where this theory fails and no spread is given. A reaction's rate is how fast an unreacted site is converted for good, if that were its only reaction. A product can fall back until its by-product leaves, or until a further step uses it up, which is assumed to take a second. Only the time that a site spends unreacted is counted, so a rate can exceed that step's. The rate includes the wait for a molecule, so it can't exceed the collisions, and methods that all reach that limit may still differ on the barrier. Tunnelling, other conformers and a weakly bound molecule's free gliding are left out, so the spread isn't the whole error. These are single steps on an ideal face, and not rates of growth.", "celsius": [150, 250, 350, 450], "gas_pressure_Pa": 10, "log10_collisions_with_a_site_per_second": [4.2, 4.2, 4.1, 4.1], "the_whole_molecule": {"vibrations": "calculated", "entropy_of_adsorption_J_per_mol_K_at_250_C_and_1_bar": -185, "desorption": {"log10_prefactor_per_second_at_250_C": 17.6, "arrhenius_activation_energy_eV_at_250_C": {"r²SCAN+rVV10": 1.16, "rev-vdW-DF2": 0.96, "optB88-vdW": 1.2, "HSE06-D3(BJ)": 1.25}, "log10_rate_constant_per_second": {"r²SCAN+rVV10": [3.8, 6.5, 8.3, 9.5], "rev-vdW-DF2": [6.1, 8.3, 9.8, 10.9], "optB88-vdW": [3.3, 6.0, 7.9, 9.2], "HSE06-D3(BJ)": [2.8, 5.6, 7.5, 8.9], "spread": [3.3, 2.7, 2.3, 2.0]}}, "log10_share_of_sites_taken_if_it_did_not_react": {"r²SCAN+rVV10": [-0.1, -2.3, -4.1, -5.4], "rev-vdW-DF2": [-1.9, -4.2, -5.7, -6.8], "optB88-vdW": [0.0, -1.9, -3.8, -5.1], "HSE06-D3(BJ)": [0.0, -1.5, -3.4, -4.8], "spread": [1.9, 2.7, 2.3, 2.0]}}, "reactions": [{"equation": "N–H* + MoOCl₄ → N–MoOCl₃* + HCl", "vibrations": "calculated", "over_its_transition_state_from_the_bound_molecule": {"log10_prefactor_per_second_at_250_C": 12.2, "arrhenius_activation_energy_eV_at_250_C": {"r²SCAN+rVV10": 0.74, "rev-vdW-DF2": 0.66, "optB88-vdW": 0.72, "HSE06-D3(BJ)": 0.7}, "log10_rate_constant_per_second": {"r²SCAN+rVV10": [3.4, 5.1, 6.2, 7.0], "rev-vdW-DF2": [4.3, 5.8, 6.8, 7.5], "optB88-vdW": [3.6, 5.2, 6.3, 7.1], "HSE06-D3(BJ)": [3.9, 5.4, 6.5, 7.3], "spread": [0.9, 0.7, 0.6, 0.5]}}, "log10_reverse_rate_constant_per_second": {"r²SCAN+rVV10": [2.4, 4.4, 5.8, 6.7], "rev-vdW-DF2": [3.2, 5.0, 6.3, 7.2], "optB88-vdW": [2.9, 4.8, 6.1, 7.0], "HSE06-D3(BJ)": [1.0, 3.3, 4.8, 5.9], "spread": [2.2, 1.7, 1.5, 1.3]}, "desorption_of_its_by_product": {"log10_prefactor_per_second_at_250_C": 16.5, "arrhenius_activation_energy_eV_at_250_C": {"r²SCAN+rVV10": 0.88, "rev-vdW-DF2": 0.81, "optB88-vdW": 0.83, "HSE06-D3(BJ)": 0.92}, "log10_rate_constant_per_second": {"r²SCAN+rVV10": [6.1, 8.1, 9.4, 10.4], "rev-vdW-DF2": [6.9, 8.7, 10.0, 10.9], "optB88-vdW": [6.6, 8.5, 9.8, 10.7], "HSE06-D3(BJ)": [5.5, 7.6, 9.1, 10.1], "spread": [1.4, 1.1, 0.9, 0.8]}}, "log10_chance_that_a_colliding_molecule_reacts_before_it_leaves": {"r²SCAN+rVV10": [-0.6, -1.4, -2.1, -2.5], "rev-vdW-DF2": [-1.9, -2.6, -3.0, -3.3], "optB88-vdW": [-0.2, -0.9, -1.6, -2.1], "HSE06-D3(BJ)": [0.0, -0.4, -1.1, -1.6], "spread": [1.9, 2.2, 1.9, 1.7]}, "log10_rate_per_site_per_second_if_it_were_the_only_reaction": {"r²SCAN+rVV10": [3.2, 2.7, 2.1, 1.6], "rev-vdW-DF2": [2.3, 1.6, 1.1, 0.8], "optB88-vdW": [3.5, 3.3, 2.6, 2.0], "HSE06-D3(BJ)": [3.7, 3.7, 3.1, 2.5], "spread": [1.4, 2.1, 2.0, 1.7]}}, {"equation": "N–H* + MoOCl₄ → N–MoCl₄(OH)*", "note": "By r²SCAN+rVV10 at 150 °C its product mostly falls back, so its rate rests on the assumed further step, and would be higher if that is quicker.", "vibrations": "calculated and estimated", "over_its_transition_state_from_the_bound_molecule": {"log10_prefactor_per_second_at_250_C": 12.2, "log10_rate_constant_per_second": {"r²SCAN+rVV10": [-5.4, -2.1, 0.2, 1.9], "rev-vdW-DF2": [-4.0, -0.9, 1.2, 2.7], "optB88-vdW": [-4.5, -1.3, 0.8, 2.4], "HSE06-D3(BJ)": [-6.4, -2.8, -0.4, 1.3], "spread": [2.4, 1.9, 1.6, 1.4]}}, "log10_rate_per_site_per_second_if_it_were_the_only_reaction": {"r²SCAN+rVV10": [-10.1, -10.5, -11.0, -11.5], "rev-vdW-DF2": [-11.2, -11.7, -12.1, -12.4], "optB88-vdW": [-10.3, -10.2, -10.9, -11.3], "HSE06-D3(BJ)": [-8.7, -8.6, -9.5, -10.1], "spread": [2.5, 3.1, 2.6, 2.3]}}]}, "notes_on_the_results": {"doubts": ["Its top sheet keeps the crystal's tilts. In r²SCAN+rVV10 another pattern of tilts is lower, by 9 meV for each NH₂."]}, "run_times": ["placing of the adsorbate's starts, by geometry alone: 2 s on 4 vCPUs (Intel Xeon).", "relaxations with a learned potential, and not DFT, 2 runs (126 atoms): 2 to 28 s each on one shared H100.", "anneals by molecular dynamics, and relaxations with a learned potential, and not DFT, 3 runs (124 to 126 atoms): 31 to 68 s each on one shared H100.", "search for poses with the learned potential PET-MAD-S 1.6.0 and D3 (126 atoms): 1,146 s on 16 vCPUs (Intel Xeon).", "r²SCAN+rVV10 relaxation, with the learned potential PET-MAD choosing the steps, 12 runs (120 to 126 atoms): 55 to 302 s each on 16 vCPUs (AMD EPYC, Intel Xeon).", "r²SCAN+rVV10 single point, with a search for lower electronic states, 16 runs (120 to 126 atoms): 65 to 398 s each on 16 vCPUs (AMD EPYC, Intel Xeon).", "r²SCAN+rVV10 relaxation of a molecule in the DFT code, with the learned potential PET-MAD choosing the steps, 2 runs (2 to 6 atoms): 19 to 427 s each on 8 vCPUs (AMD EPYC, Intel Xeon).", "r²SCAN+rVV10 single point of a molecule in the DFT code, with a search for lower electronic states, 2 runs (2 to 6 atoms): 23 to 24 s each on 8 vCPUs (AMD EPYC, Intel Xeon).", "search for the step's paths with the learned potential PET-MAD and D3(BJ), 2 runs (126 atoms): 2,532 to 5,696 s each on 16 vCPUs (Intel Xeon).", "first guesses at the step's saddles with the learned potential PET-MAD and D3(BJ), 2 runs (126 atoms): 466 to 668 s each on 16 vCPUs (AMD EPYC).", "searches for saddles and their ends with a learned potential, and not DFT, 6 runs (126 atoms): 31 to 317 s each on one shared H100.", "turning groups about their bonds, with no energies, 2 runs: 3 s each on 4 vCPUs (AMD EPYC, Intel Xeon).", "checks of the proposed structures with the learned potential PET-MAD and D3(BJ), 2 runs (126 atoms): 235 to 1,879 s each on 8 vCPUs (AMD EPYC, Intel Xeon).", "r²SCAN+rVV10 search for saddles and their ends in the DFT code, with the learned potential PET-MAD choosing the steps, 2 runs (126 atoms): 2,152 to 4,560 s each on 32 vCPUs (AMD EPYC, Intel Xeon).", "rev-vdW-DF2 single point of a molecule in the DFT code, with a search for lower electronic states, 2 runs (2 to 6 atoms): 25 to 56 s each on 8 vCPUs (Intel Xeon).", "optB88-vdW single point of a molecule in the DFT code, with a search for lower electronic states, 2 runs (2 to 6 atoms): 19 to 24 s each on 8 vCPUs (AMD EPYC, Intel Xeon).", "HSE06-D3(BJ) single point of a molecule in the DFT code, with a search for lower electronic states, 2 runs (2 to 6 atoms): 20 to 29 s each on 8 vCPUs (AMD EPYC, Intel Xeon).", "rev-vdW-DF2 single point, with a search for lower electronic states, 3 runs (120 to 126 atoms): 48 to 109 s each on 16 vCPUs (AMD EPYC, Intel Xeon).", "optB88-vdW single point, with a search for lower electronic states, 3 runs (120 to 126 atoms): 49 to 146 s each on 16 vCPUs (AMD EPYC, Intel Xeon).", "HSE06-D3(BJ) single point, with a search for lower electronic states, 3 runs (120 to 126 atoms): 148 to 499 s each on 16 vCPUs (AMD EPYC, Intel Xeon).", "rev-vdW-DF2 single points on 5 structures in the DFT code, with a search for lower electronic states (126 atoms): 244 s on 16 vCPUs (AMD EPYC).", "optB88-vdW single points on 5 structures in the DFT code, with a search for lower electronic states (126 atoms): 595 s on 16 vCPUs (Intel Xeon).", "HSE06-D3(BJ) single points on 5 structures in the DFT code, with a search for lower electronic states (126 atoms): 2,227 s on 16 vCPUs (Intel Xeon).", "ωB97M-V single point of a molecule in the DFT code, with a search for lower electronic states (6 atoms): 63 s on 8 vCPUs (AMD EPYC).", "ωB97M-V single point, with a search for lower electronic states, 2 runs (120 to 126 atoms): 443 to 531 s each on 16 vCPUs (AMD EPYC).", "rev-vdW-DF2 single points on 3 structures in the DFT code, with a search for lower electronic states (126 atoms): 202 s on 16 vCPUs (AMD EPYC).", "optB88-vdW single points on 3 structures in the DFT code, with a search for lower electronic states (126 atoms): 143 s on 16 vCPUs (AMD EPYC).", "HSE06-D3(BJ) single points on 3 structures in the DFT code, with a search for lower electronic states (126 atoms): 1,018 s on 16 vCPUs (AMD EPYC).", "ωB97M-V single points on 3 structures in the DFT code, with a search for lower electronic states (126 atoms): 2,763 s on 16 vCPUs (AMD EPYC).", "r²SCAN+rVV10 force constants by finite differences in the DFT code, 9 runs (120 to 126 atoms): 453 to 1,794 s each on 16 vCPUs (AMD EPYC, Intel Xeon).", "r²SCAN+rVV10 force constants by finite differences in the DFT code, 2 runs (2 to 6 atoms): 84 to 155 s each on 8 vCPUs (AMD EPYC, Intel Xeon)."]}